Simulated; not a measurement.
{"formula": "LuTaO4", "space_group": "I4_1/a", "property": "surface energy and band edges", "of": {"face": "(1 0 1)", "termination": "O, with Lu at 0.12 Å beneath it as cut"}, "method": {"name": "r²SCAN on a slab, with HSE06 for the band edges that are marked so", "program": "dft", "known_error": "In our tests on ten faces, ionisation energies were on average 0.4 eV off in HSE06 and 0.8 in r²SCAN, and up to 1.1 and 1.7 too low (MgO), and seven faces' affinities 0.3 and 0.4 eV off on average, and up to 0.9 and 1.2; the surface energy is untested."}, "notes": ["The band edges are the crystal's own, and leave out the face's states in the gap.", "The cut breaks 19.6 Lu–O (2.29 to 2.34 Å) bonds per nm², for the two new faces together.", "The slab is bare and stoichiometric. A learned potential (PET-OMat) chose its cut and starting positions, from which r²SCAN relaxed it, with its middle held. A reconstruction may have been missed.", "The values leave out spin–orbit coupling.", "The remaining notes are on the crystal's structure and ground state.", "In a wide-gap oxide of Ti, V, Nb, Ta, Mo or W, the gap in r²SCAN is typically 0 to 15% below the measured edge of absorption, by our tests."], "caution": "Some of these results are doubtful; see the notes after them.", "structure": {"origin_choice": 2, "cell": {"a": 5.134, "c": 10.794}, "sites": [["Lu", "4a", 0, 0.25, 0.125], ["Ta", "4b", 0, 0.25, 0.625], ["O", "16f", 0.1848, 0.0007, 0.2834]], "relaxed_in": "r²SCAN", "starting_structure": "a guess, made by putting other elements into another crystal's structure, and relaxing or resizing it with learned potentials", "slab": {"atoms": 60, "thickness_A": 23.2, "surface_cell": {"a": 5.13, "b": 6.5, "gamma": 113.2}}}, "values": {"surface_energy_J_per_m2": 1.2, "ionisation_energy_eV": 6.0, "electron_affinity_eV": 1.12, "ionisation_energy_hse06_eV": 6.7, "electron_affinity_hse06_eV": 0.66, "gap_at_face_eV": 4.57, "empty_surface_states_below_conduction_bottom_eV": 0.3, "tensile_surface_stress_averaged_over_directions_N_per_m": 2.6, "outer_atoms_move_out_from_slab_middle_A": {"O": 0.05}}, "ground_state": {"method": "r²SCAN", "program": "dft", "energy_above_hull_meV_per_atom": 14, "magnetic_order": "none"}, "notes_on_the_results": {"notes": ["The lowest of the face's empty states lies only 1.42 eV under the vacuum level, and so may reach well outside the face.", "The surface stress isn't converged with thickness: a thinner slab gives 3.2 N/m.", "The remaining notes are on the crystal's structure and ground state.", "The crystal lies 14 meV per atom above another structure of this formula, one from the Materials Project in space group P2/c."]}, "run_times": {"this_property": ["The learned potential PET-OMat, first guess at the structure, which DFT may not use (12 atoms): 7 s on 4 vCPUs (AMD EPYC).", "The learned potential PET-OMat, screening and relaxations of candidate slabs, 3 runs (at most 128 atoms): from 2.0 min (1 face) to 15 min (13 faces) on 16 vCPUs (AMD EPYC), summing to 22 min.", "r²SCAN relaxation in a fixed cell, 8 runs (cell with vacuum): from 12 s (24 atoms, 16 k-points, 6 steps) to 56 s (60 atoms, 12 k-points, 7 steps) on 16 vCPUs (AMD EPYC), summing to 4.6 min.", "r²SCAN single point, 9 runs: from 9 s (12 atoms, 96 k-points) to 43 s (36 atoms, 16 k-points, cell with vacuum) on 4 vCPUs (AMD EPYC), summing to 3.4 min.", "r²SCAN single point, 6 runs (cell with vacuum): from 15 s (36 atoms, 16 k-points) to 40 s (60 atoms, 16 k-points) on 16 vCPUs (AMD EPYC), summing to 2.8 min.", "r²SCAN single point with band energies, 4 runs (cell with vacuum): from 28 s (36 atoms, 16 k-points, bands at 38 k-points) to 79 s (72 atoms, 12 k-points, bands at 20 k-points) on 16 vCPUs (AMD EPYC), summing to 3.8 min.", "r²SCAN single point with band energies, 2 runs (12 atoms, bands at 1 k-point): 6 s (32 k-points) and 8 s (4×4×4 k-mesh) on 4 vCPUs (AMD EPYC).", "HSE06 single point with band energies (12 atoms, 32 k-points, bands at 2 k-points): 10 s on 16 vCPUs (AMD EPYC).", "HSE06 single point, 4 runs (cell with vacuum): from 25 s (24 atoms, 9 k-points) to 54 s (48 atoms, 4 k-points) on 16 vCPUs (AMD EPYC), summing to 2.9 min.", "Together these used 9.9 vCPU-hours.", "These runs were for 4 cuts of its faces together."]}}